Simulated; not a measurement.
{"formula": "La3PTe2", "space_group": "Immm", "property": "relaxed structure and formation energy", "method": {"name": "r²SCAN+rVV10", "program": "dft"}, "notes": ["The values with spin–orbit coupling rest on a further run, with no atom moved. All the others leave it out.", "The hull is built from a list of measured and predicted phases of these elements, in the same method. Most of those were relaxed by a learned potential and then loosely by DFT, which in a few left the potential's cell as it was.", "The states at the Fermi level are averaged over about 0.1 eV.", "A label such as La1 counts that element's sites, in the structure's order.", "The formation energy is relative to double hcp La, black P (measured enthalpies usually start from red P or else from white P, which lies higher) and trigonal Te."], "caution": "Some of these results are doubtful; see the notes after them.", "values": {"formation_energy_eV_per_atom": -1.869, "energy_above_hull_meV_per_atom": 23, "cohesive_energy_eV_per_atom": 5.41, "band_gap_eV": 0.0, "states_at_fermi_level_per_eV_per_atom": 0.48, "unenhanced_sommerfeld_coefficient_mJ_per_K2_per_mol_of_atoms": 1.13, "density_g_per_cm3": 6.16, "volume_Å3_per_atom": 31.6, "magnetic_order": "none", "formation_energy_with_spin_orbit_eV_per_atom": -1.866, "band_gap_with_spin_orbit_eV": 0.0, "states_at_fermi_level_with_spin_orbit_per_eV_per_atom": 0.48, "dimensions_of_bonding": 3, "is_polar": false, "nearest_neighbours_Å": {"La–P": 2.96, "La–Te": 3.18}, "neighbours": {"La1": "2 P at 3.16 Å and 4 Te at 3.23 Å [LaP₂Te₄ octahedron, angles 85 to 95°]", "La2": "2 P at 2.96 Å, 4 Te (2 at 3.18 and 2 at 3.31 Å) and 1 La at 3.97 Å [LaP₂Te₄ octahedron, angles 83 to 96°]", "P": "6 La (4 at 2.96 and 2 at 3.16 Å)", "Te": "6 La (2 at 3.18, 2 at 3.23 and 2 at 3.31 Å)"}, "lowest_mixture_of_other_formulas": [{"formula": "La2PTe", "space_group": "R-3m", "share_of_atoms": 0.5, "formation_energy_eV_per_atom": -1.913, "structure_is_from": "Alexandria"}, {"formula": "La6PTe5", "space_group": "C2/m", "share_of_atoms": 0.5, "formation_energy_eV_per_atom": -1.871, "structure_is_from": "Alexandria"}], "energy_above_that_mixture_meV_per_atom": 23}, "structure": {"cell": {"a": 4.386, "b": 6.32, "c": 13.681}, "sites": [["La", "2a", 0, 0, 0], ["La", "4i", 0, 0, 0.355], ["P", "2d", 0.5, 0, 0.5], ["Te", "4j", 0.5, 0, 0.1737]], "relaxed_in": "r²SCAN+rVV10", "before_relaxation": {"source": "a guess, made by putting other elements into a known structure and scaling its cell", "space_group": "Immm", "cell": {"a": 4.473, "b": 6.32, "c": 13.464}, "sites": [["La", "2a", 0, 0, 0], ["La", "4i", 0, 0, 0.3375], ["P", "2d", 0.5, 0, 0.5], ["Te", "4j", 0.5, 0, 0.1677]]}}, "notes_on_the_results": {"notes": ["DFT reaches this structure both by itself and after a learned potential has taken the relaxation's first steps. No distortion of lower symmetry was looked for, except any that an order of spins or orbitals brings, so the crystal may be unstable against one.", "Through its 2 P and 4 Te, each La shares edges with 12 La, and corners with 6 La (La–P/Te–La 166 to 180°).", "Another structure of this formula, one from Alexandria in space group C2/m, lies 22 meV per atom below the crystal. That structure has a formation energy of −1.892 eV per atom and 31.6 Å³ per atom, and is listed with 12 atoms in its primitive cell. On its own mesh of k-points, that structure's gap is zero in r²SCAN+rVV10.", "No lower state came from starting with parallel spins."], "on_the_method": {"known_error": "On compounds with a large volume per atom in our tests, it missed measured formation enthalpies by 0.06 eV per atom and volumes by 1.7% on average. Its competing phases and elements may have used any of our builds. Put on one zero, their energies agreed within 0.13 meV per atom in nine of ten, but about one magnetic run in fifty ended in another state."}}, "run_times": {"relaxation_and_ground_state": ["The learned potential PET-MAD, first guess at the structure, which DFT may not use (6 atoms): 16 s on 4 vCPUs (AMD EPYC).", "r²SCAN+rVV10 single point, 6 runs (6 atoms): from 13 s (48 k-points, spin-polarised) to 31 s (480 k-points) on 4 vCPUs (Intel Xeon), summing to 1.9 min.", "r²SCAN+rVV10 relaxation (6 atoms, 192 k-points, 5 steps): 11 s on 16 vCPUs (Intel Xeon).", "r²SCAN+rVV10 relaxation (6 atoms, 72 k-points, 5 steps): 15 s on 4 vCPUs (Intel Xeon).", "r²SCAN+rVV10 single point with band energies (6 atoms, 243 k-points, bands at 220 k-points): 5 s on 16 vCPUs (AMD EPYC).", "r²SCAN+rVV10 single point with density of states (6 atoms, 135 k-points, 1,080-point k-mesh for the density of states): 4 s on 16 vCPUs (AMD EPYC).", "r²SCAN+rVV10+SOC single point with density of states (6 atoms, 135 k-points, 1,080-point k-mesh for the density of states): 10 s on 16 vCPUs (AMD EPYC).", "Together these used 18 vCPU-minutes."]}}